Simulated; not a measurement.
{"formula": "LaH2I", "space_group": "P-3m1", "property": "refractive index and optical absorption", "method": {"name": "r²SCAN+rVV10 by independent particles, moved to HSE06's gap, without excitons, local fields, phonons or spin–orbit coupling", "program": "dft", "known_error": "In our tests on 54 crystals with direct gaps over 1.2 eV, it missed the refractive index measured below the gap by 3% on average, while Abbe numbers were about a quarter too high, and absorption near the edge was often only half the measured."}, "notes": ["Local fields would lower the index and the absorption most for light polarised perpendicular to its layers. In our tests on four layered semiconductors, that index less the one within the layers was 0.2 to 0.6 too high, so a large birefringence may be half the real one, and a small one many times too small or of the wrong sign. If p, d or f levels of I form a band edge, spin–orbit coupling mixes them, which can brighten a weak or forbidden transition, though not one that parity forbids. r²SCAN+rVV10 misplaces the f levels of La, so the transitions from or to them are unreliable.", "The onsets share the error of HSE06's gap. In our tests on 150 semiconductors to which it gave 1 to 4 eV, HSE06 missed the measured gap by 0.3 eV on average, and was up to about 1 eV too narrow in ionic ones.", "Coordinates of k are in the reciprocal axes of the conventional cell.", "The remaining notes are on the crystal's structure and ground state.", "The gap in r²SCAN+rVV10 is typically 20 to 30% too narrow, by our tests."], "values": {"refractive_index_at_long_wavelengths": 2.29, "electronic_permittivity": 5.25, "refractive_index_at_589_nm": 2.41, "refractive_index_at_589_nm_by_polarisation": {"across c": 2.43, "along c": 2.39}, "birefringence_at_long_wavelengths": 0.029, "birefringence_at_589_nm": 0.044, "abbe_number": 14, "onset_of_direct_absorption_at_1_per_μm_eV": 3.43, "onset_above_band_gap_eV": 0.52, "onset_of_direct_absorption_at_10_per_μm_eV": 3.55, "direct_absorption_at_589_nm_per_μm": 0, "efficiency_of_an_ideal_solar_cell_0.5_μm_thick_by_direct_absorption_percent": 1.3}, "structure": {"cell": {"a": 4.103, "c": 11.394}, "sites": [["La", "2d", "1/3", "2/3", 0.1507], ["H", "2c", 0, 0, 0.1339], ["H", "2d", "1/3", "2/3", 0.9375], ["I", "2d", "1/3", "2/3", 0.6529]], "relaxed_in": "r²SCAN+rVV10", "starting_structure": "a guess, made by putting other elements into another crystal's structure, and relaxing or resizing it with learned potentials"}, "ground_state": {"method": "r²SCAN+rVV10", "program": "dft", "energy_above_hull_meV_per_atom": 0, "magnetic_order": "none"}, "notes_on_the_results": {"notes": ["Every transition is moved up by 0.45 eV, which makes the least direct gap 3.43 eV, as in HSE06. The band gap in HSE06 is 2.90 eV, and without phonons nothing is absorbed between the two.", "The transition across r²SCAN+rVV10's least direct gap, at a point near k = (0.06, 0, 0), is weak: its Kane energy 2|p|²/m is 0.27 eV, as a mean over polarisations (0.15 across c and 0.52 along c). The first transition at that point whose mean Kane energy is 1 eV or more lies 0.16 eV higher.", "Up to 10 eV, the mean ε₂, smoothed by 0.1 eV, has peaks of 7.0 at 5.2 eV and 7.4 at 7.0 eV.", "Sunlight (AM1.5G) offers 2.4 mA/cm² above the band gap of 2.90 eV, of which a film 500 nm thick on a mirror, with no reflection at its front, absorbs 0.5 by direct transitions. With only the radiative loss of a perfect absorber with that gap, a film's efficiency would be 1.3%. With so indirect a gap a real film also absorbs with a phonon's help, as silicon does, and could be far more efficient.", "The remaining notes are on the crystal's structure and ground state.", "An estimate puts this formula's other structure higher. It rests on a stored DFT result in the DFT code's r²SCAN+D4, shifted by a fit to the scale of the DFT code's r²SCAN+rVV10. Only the shift depends on a structure that a learned potential relaxed."]}, "run_times": {"this_property": ["HSE06 single point with band energies (8 atoms, 72 k-points, bands at 2 k-points): 25 s on 16 vCPUs (Intel Xeon).", "r²SCAN+rVV10 single point with independent-particle optics (8 atoms, 144 k-points, 87 bands, k·p interpolation between the k-points): 33 s on 4 vCPUs (Intel Xeon).", "r²SCAN+rVV10 single point with independent-particle optics (8 atoms, 144 k-points, 1 k-point for the optics, 40 empty bands): 12 s on 4 vCPUs (Intel Xeon).", "Together these used 9.7 vCPU-minutes."]}}